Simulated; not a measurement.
{"formula": "SrNiIn6", "space_group": "P4/mmm", "property": "orbital make-up of the electronic states", "method": {"name": "r²SCAN, with Löwdin's projections of the states", "program": "our DFT code", "known_error": "In our tests on 61 crystals, our DFT code and VASP agreed within 0.05 eV on a centre and 1 point on a share nine times in ten, but another choice of orbitals often changes a share by 10 to 60% of itself, and typically moves a centre by 0.1 eV, or by 0.3 for an early metal's d and 0.7 for a metal's p."}, "notes": ["Our DFT code projects the states on free atoms' orbitals, made orthogonal by Löwdin's method, and our own script averages over energy, so counts and shares are approximate.", "A shell's centre is the mean energy of the middle 80% of its filled states, over all its element's atoms, and its marks are the means around their 10% and 90% points. Its count includes its share of the bonds, so a formally empty shell has one too.", "Energies are from the Fermi level, and states are counted down to −12 eV, or −17 for In 5s and In 5p. A shell may have gaps between its marks, so its centre is a mean and needn't be a level. Weight in a distant band can pull a mark far out, and the centre too.", "Densities of states are of both spins, and are converged to about 5%, except beside narrow peaks and in dips. Those at the Fermi level are averaged over about 0.1 eV, so beside a steep edge they take in its tail.", "The rest of the states lies in shells that aren't named, such as most elements' outer s, or in no orbital, as between the atoms. Most metals' empty p shells aren't projected on, so their neighbours' counts and shares take in part of that weight.", "The empty d shell of Sr is projected on for the shares, and not for the counts.", "The d shell of Sr is wide enough to take in part of the neighbours' states, so its weight at the Fermi level can be too high.", "These states are calculated without spin–orbit coupling, which would split In 5p."], "values": {"filled_shells": {"Ni 3d": {"electrons_per_atom": 8.9, "centre_eV": -1.71, "lower_mark_eV": -2.6, "upper_mark_eV": -1.1}, "In 5s": {"electrons_per_atom": 1.1, "centre_eV": -5.9, "lower_mark_eV": -8.9, "upper_mark_eV": -2.1}, "In 5p": {"electrons_per_atom": 2.2, "centre_eV": -3.18, "lower_mark_eV": -7.4, "upper_mark_eV": -0.7}}, "states_at_the_fermi_level_per_eV_per_atom": 0.34, "mean_states_per_eV_per_atom_in_ranges_from_the_fermi_level": {"−1.5 to 0 eV": 0.61, "−0.3 to 0 eV": 0.34, "0 to 0.3 eV": 0.33, "0 to 1.5 eV": 0.37}, "shares_at_the_fermi_level_percent": {"In 5p": 61, "Ni 3d": 12, "In 5s": 12, "Sr 4d": 11, "the rest": 4}, "states_at_the_fermi_level_per_eV_per_atom_of_its_element": {"Sr 4d": 0.29, "Ni 3d": 0.33, "In 5s": 0.054, "In 5p": 0.27}}, "structure": {"cell": {"a": 4.615, "c": 9.351}, "sites": [["Sr", "1a", 0, 0, 0], ["Ni", "1b", 0, 0, 0.5], ["In", "2h", 0.5, 0.5, 0.1481], ["In", "4i", 0, 0.5, 0.3431]], "relaxed_in": "r²SCAN", "starting_structure": "a calculated one from the Alexandria database"}, "ground_state": {"method": "r²SCAN", "program": "our DFT code", "energy_above_hull_meV_per_atom": 25, "magnetic_order": "none"}, "notes_on_the_results": {"notes": ["Within 1.5 eV of the Fermi level the density of states, per eV and atom and averaged over about 0.1 eV, is highest (1.59) at the lower end of that range. Within 1.5 eV of the Fermi level it is lowest (0.22) at +0.55 eV."]}, "run_times": {"this_property": ["Our DFT code, r²SCAN single point with density of states, 2 runs (8 atoms, 256 k-points, 1,372-point k-mesh for the density of states): 9 to 15 s each on 16 vCPUs (AMD EPYC).", "Of these, the runs added for the analysis of the shells (methods run: r²SCAN) used 4.0 vCPU-minutes.", "Of these, the runs added for the analysis of the Fermi level (methods run: r²SCAN) used 2.4 vCPU-minutes.", "A calculation may also rest on runs that weren't added for it."]}}